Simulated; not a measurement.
{"formula": "SrCa2Sb2", "space_group": "P-3m1", "property": "band gap under pressure", "method": {"name": "r²SCAN+rVV10, from cells of slightly less and more volume with the shape and atoms relaxed, at 0 K", "program": "dft", "known_error": "In our tests of r²SCAN on nine mostly stiff crystals without moments, the gap's dE/d ln V was on average 1.0 eV from the measured one and its dE/dP 7 meV per GPa, though a soft crystal's error per GPa can be many times that."}, "notes": ["The slopes leave out spin–orbit coupling, which can change them.", "The remaining notes are on the crystal's structure and ground state.", "The gap in r²SCAN+rVV10 is typically 20 to 30% too narrow, by our tests."], "caution": "Some of these results are doubtful; see the notes after them.", "structure": {"cell": {"a": 5.117, "c": 7.925}, "sites": [["Sr", "1a", 0, 0, 0], ["Ca", "2d", "1/3", "2/3", 0.3538], ["Sb", "2d", "1/3", "2/3", 0.7624]], "relaxed_in": "r²SCAN+rVV10", "starting_structure": "a calculated one, made by putting other elements into a structure from the Materials Project or the Crystallography Open Database and relaxing it with the learned potential PET-OMat"}, "values": {"gap_slope_with_pressure_meV_per_GPa": -63.8, "gap_slope_with_log_volume_eV": 2.1, "least_direct_gap_slope_with_log_volume_eV": -0.2, "hydrostatic_bulk_modulus_GPa": 32.9}, "ground_state": {"method": "r²SCAN+rVV10", "program": "dft", "energy_above_hull_meV_per_atom": 0, "band_gap_eV": 1.49, "band_gap_with_spin_orbit_eV": 1.42, "magnetic_order": "none"}, "notes_on_the_results": {"notes": ["With 2% less and more volume (steps of 0.02 in ln V), and the shape and atoms relaxed, the pressure changes by +0.68 and −0.64 GPa, which is a bulk modulus of 32.9 GPa. Each 1% of volume changes a by 0.21% and c by 0.57%.", "The r²SCAN+rVV10 gap changes by −43 meV when squeezed and by +41 meV when stretched, so dE/d ln V is 2.10 eV and dE/dP is −63.8 meV per GPa.", "The least direct gap changes by +4 meV when squeezed and by −4 meV when stretched, so its dE/d ln V is −0.20 eV and its dE/dP is 6.2 meV per GPa.", "A slope of under 1 eV in the volume is within the method's error, so even its sign is unsure."]}, "run_times": {"this_property": ["r²SCAN+rVV10 relaxation in a fixed cell, 7 runs (5 atoms, 288 k-points): from 4 s (1 step) to 12 s (4 steps) on 16 vCPUs (AMD EPYC), summing to 50 s.", "r²SCAN+rVV10 single point with band energies, 3 runs (5 atoms, 75 k-points, bands at 24 k-points): 6 s each on 4 vCPUs (AMD EPYC), summing to 18 s.", "Together these used 15 vCPU-minutes."]}}